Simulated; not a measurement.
{"formula": "ZnBeSe2", "space_group": "Pmc2_1", "property": "orbital make-up of the electronic states", "method": {"name": "r²SCAN, with Löwdin's projections of the states", "program": "our DFT code", "known_error": "In our tests on 61 crystals, our DFT code and VASP agreed within 0.05 eV on a centre and 1 point on a share nine times in ten, but another choice of orbitals often changes a share by 10 to 60% of itself, and typically moves a centre by 0.1 eV, or by 0.3 for an early metal's d and 0.7 for a metal's p."}, "notes": ["Our DFT code projects the states on free atoms' orbitals, made orthogonal by Löwdin's method, and our own script averages over energy, so counts and shares are approximate.", "A shell's centre is the mean energy of the middle 80% of its filled states, over all its element's atoms, and its marks are the means around their 10% and 90% points. Its count includes its share of the bonds, so a formally empty shell has one too.", "In our tests against measurement (in arXiv:1505.05245 and arXiv:2007.11150), r²SCAN put the d states of Zn and Cd 1.6 to 3.2 eV too high.", "Energies are from the valence-band top, and states are counted down to −17 eV. A shell may have gaps between its marks, so its centre is a mean and needn't be a level. Weight in a distant band can pull a mark far out, and the centre too.", "The shares of the highest filled and the lowest empty state are means over any states that are degenerate with them. Those within 0.3 eV can differ, since a flatter band nearby can outweigh that state.", "These states are calculated without spin–orbit coupling, which would split Se 4p.", "The remaining notes are on the crystal's structure and ground state.", "The gap in r²SCAN is typically 20 to 30% too narrow, by our tests."], "caution": "Some of these results are doubtful; see the notes after them.", "structure": {"cell": {"a": 3.802, "b": 6.64, "c": 6.288}, "sites": [["Zn", "2a", 0, 0.171, 0], ["Be", "2b", 0.5, 0.3395, 0.4964], ["Se", "2a", 0, 0.1822, 0.3883], ["Se", "2b", 0.5, 0.3525, 0.8543]], "relaxed_in": "r²SCAN", "starting_structure": "a calculated one from the Alexandria database"}, "values": {"filled_shells": {"Zn 3d": {"electrons_per_atom": 10.0, "centre_eV": -6.52, "lower_mark_eV": -6.7, "upper_mark_eV": -6.0}, "Se 4p": {"electrons_per_atom": 4.8, "centre_eV": -2.76, "lower_mark_eV": -5.4, "upper_mark_eV": -1.0}}, "shares_within_0.3_eV_of_the_valence_band_top_percent": {"Se 4p": 93, "Zn 3d": 4, "the rest": 4}, "shares_within_0.3_eV_of_the_conduction_band_bottom_percent": {"Se 4p": 11, "the rest": 89}, "shares_of_the_highest_filled_state_percent": {"Se 4p": 94, "Zn 3d": 4, "the rest": 2}, "shares_of_the_lowest_empty_state_percent": {"Se 4p": 7, "the rest": 93}}, "ground_state": {"method": "r²SCAN", "program": "our DFT code", "energy_above_hull_meV_per_atom": 23, "magnetic_order": "none"}, "notes_on_the_results": {"notes": ["The rest of the states lies in shells that aren't named, such as most elements' outer s, or in no orbital, as between the atoms. At the conduction-band bottom it is so large that the named shells are a poor description. Most metals' empty p shells aren't projected on, so their neighbours' counts and shares take in part of that weight."]}, "run_times": {"this_property": ["Our DFT code, r²SCAN single point with density of states (8 atoms, 112 k-points, 1,215-point k-mesh for the density of states): 22 s on 16 vCPUs (AMD EPYC)."]}}